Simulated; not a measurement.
{"formula": "NbV2Ir3", "space_group": "P4/mmm", "property": "optical response and colour of a metal", "method": {"name": "r²SCAN", "program": "dft", "known_error": "In our tests on 21 metals, its reflectance near 633 nm missed the measured one by 4 percentage points in the median, but by 19 to 28 in copper, TiN and AuAl₂, and in an earlier test by 38 in VN."}, "notes": ["The spectrum is that of independent particles, without local fields or spin–orbit coupling. The free electrons' damping isn't calculated, but taken as 0.1 eV. The transitions between bands are smeared by 0.1 eV, and their lifetimes, which would smooth peaks and dips, are left out.", "A reflectance is a flat surface's at normal incidence, and the colour is that of its mirror reflection in daylight. They and ε are means over polarisations. The film is free-standing and has that mean ε, and the sunlight is AM1.5G. The sphere is far smaller than the wavelength, and a value for a range is a mean over photon energy.", "These are the figures of the magnetic order that is given, and can change much with that order. The plasma energy and colour can be far off if the moments are false.", "The lowest plasmon is taken as the first energy at which ε₁ rises through zero with an ε₂ under 2, or under 5 if that zero is sharp. The strongest peak of energy loss can lie far higher. Over 8 eV ε₁ often grazes zero, so the plasmon can be many eV wide, and another zero could have counted. Its energy hasn't been tested against measurement.", "The remaining notes are on the crystal's structure and ground state.", "r²SCAN can give a metal moments that are too large, or that the real one lacks, and can choose the wrong order."], "caution": "The crystal's structure or ground state is in some doubt; see the notes after the results.", "values": {"unscreened_plasma_energy_of_free_electrons_eV": 6.06, "least_unscreened_plasma_energy_over_polarisations_eV": 4.9, "polarisation_of_plasmon_and_onset": "across c", "lowest_plasmon_eV": 13.01, "interband_onset_eV": null, "reflectance_percent": {"450 nm": 61, "550 nm": 60, "633 nm": 59, "650 nm": 58}, "permittivity_at_633_nm": {"ε1": 11, "ε2": 35}, "interband_ε2": {"0.5 eV": 47, "0.75 eV": 36, "1 eV": 27, "1.25 eV": 26, "1.5 eV": 26, "2 eV": 35, "3 eV": 28, "5 eV": 12}, "colour_CIELAB": {"L*": 82, "a*": -1, "b*": -1, "C*": 1}, "sunlight_absorbed_by_an_opaque_piece_percent": 38, "daylight_through_a_10_nm_film_percent": 11, "width_of_hyperbolic_range_eV": 0.0, "absorption_of_a_small_sphere_in_water_um2_per_um3": {"400 to 700 nm": 7.8, "700 to 1350 nm": 4.4}, "mean_interband_ε2_from_800_to_2500_nm": 30}, "structure": {"cell": {"a": 2.801, "c": 11.051}, "sites": [["Nb", "1a", 0, 0, 0], ["V", "2g", 0, 0, 0.3379], ["Ir", "1d", 0.5, 0.5, 0.5], ["Ir", "2h", 0.5, 0.5, 0.1846]], "relaxed_in": "r²SCAN", "starting_structure": "a calculated one from the Alexandria database"}, "ground_state": {"method": "r²SCAN", "program": "dft", "energy_above_hull_meV_per_atom": 43, "magnetic_order": "ferromagnetic", "kind_of_order_is_decided_in_this_method": false}, "notes_on_the_results": {"notes": ["The free electrons' plasma energy is 6.06 eV (6.6 across c and 4.9 along c). The plasmon is given for light polarised across c, where the crystal conducts best. That polarisation's ε₁ first rises through zero at 1.25 eV, but with an ε₂ of 29 that is too damped to count as a plasmon. The lowest zero that is sharp, or has little loss, is the plasmon at 13.01 eV.", "Up to 8 eV, the mean ε₂ of the transitions between bands has a local peak of 35 at 2.2 eV. For light polarised across c, the ε₂ of the transitions between bands is already over 1 at 0.3 eV, the lowest energy that is looked at, so no onset is given. A clear window, in which it stays under 1 just above the plasmon, is looked for only where the plasmon lies under 5 eV.", "At 633 nm, depending on the polarisation, it reflects 60% across c and 56% along c, a contrast of 4 points.", "The absorption of a small sphere of it in water has no strong, clear peak between 0.5 and 5 eV, but rises to 42 μm² per μm³ by 5 eV. The sphere's plasmon needs ε₁ near −3.5 and a small ε₂.", "From 2.45 eV to 2.70 eV, ε₁ is negative for one polarisation and positive for another, and that is the widest of several such stretches. But to count as hyperbolic it has to be larger in size than ε₂ in both, and no such range is 0.05 eV wide. Within that stretch it comes nearest at 2.66 eV, where ε is −1.1 + 32i across c and 1.2 + 32i along c.", "The remaining notes are on the crystal's structure and ground state.", "The magnetic order is undecided, since the lowest states are too close to rank with confidence."]}, "run_times": {"this_property": ["r²SCAN single point with independent-particle optics (6 atoms, 1,600 k-points, 106 bands, k·p interpolation between the k-points, spin-polarised): 3.9 min on 4 vCPUs (AMD EPYC)."]}}